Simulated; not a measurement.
{"formula": "C11H7N", "space_group": "P2_1", "property": "band gap", "method": {"name": "HSE06, without phonons or spin–orbit coupling, but for the values that name the coupling", "program": "dft", "known_error": ""}, "notes": ["Coordinates of k are in the reciprocal axes of the conventional cell."], "values": {"band_gap_eV": 3.34, "gap_type": "indirect", "valence_top_at": "Γ", "conduction_bottom_at": "zone-boundary point k = (0, 0, 0.5)", "least_direct_gap_eV": 3.43, "least_direct_gap_at": "Γ", "band_gap_with_spin_orbit_eV": 3.34}, "structure": {"cell": {"a": 3.836, "b": 13.441, "c": 7.294, "beta": 100.04}, "sites": [["C", "2a", -0.0007, 0, 0.2441], ["C", "2a", 0.0345, 0.5451, 0.0794], ["C", "2a", 0.0304, 0.1117, 0.7826], ["C", "2a", 0.0834, 0.0665, 0.1067], ["C", "2a", 0.211, 0.1988, 0.831], ["C", "2a", 0.2764, 0.1554, 0.162], ["C", "2a", 0.3389, 0.2224, 0.0195], ["C", "2a", 0.3552, 0.8334, 0.7446], ["C", "2a", 0.4037, 0.1794, 0.3498], ["C", "2a", 0.4175, 0.7669, 0.6047], ["C", "2a", 0.4723, 0.8113, 0.9287], ["H", "2a", 0.0666, 0.5937, 0.3622], ["H", "2a", 0.1821, 0.4773, 0.1175], ["H", "2a", 0.2104, 0.9012, 0.7034], ["H", "2a", 0.2564, 0.2516, 0.7251], ["H", "2a", 0.3204, 0.7863, 0.4607], ["H", "2a", 0.358, 0.1278, 0.4574], ["H", "2a", 0.4229, 0.8614, 0.0383], ["N", "2a", 0.0775, 0.4465, 0.6448]], "relaxed_in": "r²SCAN+rVV10", "starting_structure": "a measured one from the Crystallography Open Database"}, "ground_state": {"method": "r²SCAN+rVV10", "program": "dft", "energy_above_hull_meV_per_atom": 208, "band_gap_eV": 2.71, "magnetic_order": "none"}, "notes_on_the_results": {"notes": ["Spin–orbit coupling doesn't change the gap in r²SCAN on this structure, and so is taken not to change HSE06's."]}, "run_times": {"this_property": ["HSE06 single point with band energies (38 atoms, 24 k-points, bands at 4 k-points): 44 s on 16 vCPUs (Intel Xeon).", "r²SCAN single point (38 atoms, 24 k-points): 24 s on 4 vCPUs (Intel Xeon).", "r²SCAN single point (38 atoms, 112 k-points): 24 s on 16 vCPUs (Intel Xeon).", "r²SCAN single point with band energies, 3 runs (38 atoms, 24 k-points): from 10 s (bands at 28 k-points) to 43 s (bands at 110 k-points) on 16 vCPUs (Intel Xeon), summing to 64 s.", "r²SCAN+SOC single point with band energies (38 atoms, 24 k-points, with a search for the band edges over many further k-points): 95 s on 16 vCPUs (Intel Xeon).", "Together these used 62 vCPU-minutes.", "Of these, the runs added for a study of the band edges with spin–orbit coupling (methods run: r²SCAN, r²SCAN+SOC) used 50 vCPU-minutes.", "A calculation may also rest on runs that weren't added for it."]}}